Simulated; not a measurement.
{"formula": "LaFeAl11", "space_group": "C2/m", "property": "altermagnetism and spin splitting", "method": {"name": "r²SCAN", "program": "dft", "known_error": "Its classing of a given order agreed with a second analysis for all 137 antiferromagnets in our tests, so it is as sure as the calculated order and structure."}, "notes": ["The remaining notes are on the crystal's structure and ground state.", "r²SCAN puts the magnetic metals Cr, Fe and Co too low in energy beside many of their compounds, so one that has been made can seem unstable, most of all where that element is among its competing phases.", "r²SCAN can give a metal moments that are too large, or that the real one lacks, and can choose the wrong order."], "structure": {"cell": {"a": 5.175, "b": 12.661, "c": 7.156, "beta": 110.07}, "sites": [["La", "2a", 0, 0, 0], ["Fe", "2d", 0, 0.5, 0.5], ["Al", "2c", 0, 0, 0.5], ["Al", "4e", 0.25, 0.25, 0], ["Al", "8j", 0.1089, 0.3905, 0.2345], ["Al", "8j", 0.1909, 0.1737, 0.3615]], "relaxed_in": "r²SCAN", "starting_structure": "a calculated one from the Alexandria database"}, "values": {"is_altermagnet": false, "largest_spin_moment_within_a_sphere_μB": 1.89}, "ground_state": {"method": "r²SCAN", "program": "dft", "energy_above_hull_meV_per_atom": 31, "magnetic_order": "antiferromagnetic"}, "notes_on_the_results": {"notes": ["In the calculated order, spins are parallel out to 5.18 Å, and opposed in all of the Fe–Fe pairs at 6.84 Å and in all at 7.16 Å. The real crystal's pattern can be another.", "It isn't an altermagnet, since a translation takes one spin's atoms to the other's, which makes the two spins' bands the same at every k-point. None of the orders that were searched is one."]}}